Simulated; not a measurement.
{"formula": "LaBO3", "space_group": "P2_1/m", "property": "point defect", "of": {"defect": "Be on B's site"}, "method": {"name": "HSE06 supercell at one k-point, with the atoms held where r²SCAN left them after a search in PBEsol, and corrected for its size", "program": "VASP 6.6.1, with our DFT code for the band gap and the permittivities, and pydefect 0.10.1 for the correction", "known_error": "Only two deep acceptors' levels were checked, which were 0.06 and 0.13 eV deeper than measured; it binds localised holes less deeply than our study in r²SCAN, by up to 2 eV in the widest gaps."}, "notes": ["Charges from +1 to −1 were calculated, in a supercell of 60 atoms whose images lie 10.0 Å apart. There, at one mean-value k-point, away from Γ, VASP relaxed ten defect structures with PBEsol, and then, with r²SCAN, the best at each charge that the defect held. A relaxation stops, often at its first step in the second functional, once it is predicted to gain under 4 meV more in the first or 8 meV in the second, and that gain is counted. One that runs out of steps may have up to 50 meV left. The size correction (after Kumagai and Oba) uses a static permittivity of 11.9 to 17.5 by axis.", "This Be has no valence electron left to give once the defect's charge is −1, so at +1 the further holes are on the host's atoms. Only the nearest neighbours are listed, so longer bonds may be left out.", "The remaining notes are on the crystal's structure and ground state.", "A real form can lie above another if it is made at high pressure or temperature. DFT can also misrank two forms, as r²SCAN puts rutile above anatase, and hcp Co above bcc.", "The gap in r²SCAN is typically 20 to 30% too narrow, by our tests."], "caution": "Some of these results are doubtful; see the notes after them.", "structure": {"cell": {"a": 4.188, "b": 5.09, "c": 6.339, "beta": 107.87}, "sites": [["La", "2e", 0.12, 0.25, 0.2756], ["B", "2e", 0.4974, 0.25, 0.753], ["O", "2e", 0.8264, 0.25, 0.8836], ["O", "4f", 0.3421, 0.0173, 0.6721]], "relaxed_in": "r²SCAN", "starting_structure": "a measured one from the Crystallography Open Database"}, "values": {"host_band_gap_eV": 6.25, "stable_charges": null, "transition_levels": [{"charges": "+1/-1", "above_valence_band_eV": null, "below_conduction_band_eV": null}]}, "ground_state": {"method": "r²SCAN", "program": "our DFT code", "energy_above_hull_meV_per_atom": 16, "magnetic_order": "none"}, "notes_on_the_results": {"notes": ["VASP then ran HSE06 on four of the defect's structures and on the perfect cell, with the atoms held. Those are the states that were stable in r²SCAN or might become so, and the hybrid hasn't tested any other charge. The valence-band top is the perfect cell's highest level, moved by r²SCAN's step from its k-point to the true top, and the gap of 6.3 eV is HSE06's by our DFT code.", "As the Fermi level rises through the gap, the defect's charge seems to go from +1 to −1. (+1/−1) isn't settled: at a charge of 0, the study in r²SCAN, with self-interaction taken out, traps its hole, and the hybrid binds it less than that study does, and by under 0.6 eV if at all, on a structure from that study. Whatever that state's energy, the charges +1 and −1 cross 0.77 eV above the valence-band top and 5.48 eV below the conduction-band bottom, so the acceptor level is at least that deep. The charge of +1 may not be stable at all, since the state at a charge of 0 may lie lower.", "Counting from the valence-band top, the study from r²SCAN's energies, in the same gap, has (+1/0) unsettled at 0.36 eV; (0/−1) at 1.02 eV. That study's energy at a charge of 0 isn't plain r²SCAN's, whose self-interaction tends to spread a carrier. The trapped hole's energy is taken from its orbital, as calculated in the same structure without that carrier.", "At a charge of −1, it has 3 O at 1.52 Å, where B had 3 O at 1.37 Å. At a charge of +1, it has 3 O at 1.43 to 1.57 Å, where B had 3 O at 1.37 Å, and lies 0.3 Å off the site, and one O atom has moved 1.4 Å off its site, and two O have formed a bond of 1.58 Å.", "At a charge of +1, HSE06 leaves a force of 0.9 eV/Å, net of any in the perfect cell, on an atom, so that state might gain up to some tenths of an eV by relaxing. With self-interaction taken out, the study in r²SCAN traps a hole 1.02 eV from the valence-band top, at a charge of 0. Methods can differ by half an eV or more on such a carrier, even on one structure.", "Much of the conduction-band bottom lies on La, whose 4f levels r²SCAN misplaces, so the defect's levels are less sure than usual.", "These further numbers aren't settled. A state at a charge of 0 isn't counted, since a carrier is bound less than in r²SCAN with its self-interaction taken out. If it is counted, then by HSE06's own states, at +1, 0 and −1, the metastable (0/−1) lies 0.59 eV above the valence-band top.", "HSE06 often makes so wide a gap too narrow, by a few tenths of an eV or, in the widest, by over 2 eV, so levels may lie further from one edge or both than is given, and one just inside the true gap may be missed.", "The remaining notes are on the crystal's structure and ground state.", "The crystal lies 16 meV per atom above another structure of this formula, a measured one (COD 2208746) in space group Pnma."]}, "run_times": {"this_property": ["Our DFT code, r²SCAN single point (10 atoms, 72 k-points): 7 s on 4 vCPUs (AMD EPYC).", "Our DFT code, HSE06 single point with band energies (10 atoms, 40 k-points, bands at 3 k-points): 35 s on 16 vCPUs (AMD EPYC).", "Our DFT code, r²SCAN single point with band energies (10 atoms, 144 k-points, bands at 4 k-points): 9 s on 4 vCPUs (AMD EPYC).", "Our DFT code, r²SCAN DFPT Γ-point phonons, permittivity and Born charges with their ground state (10 atoms, 72 k-points, further k-points of its own for the field's response): 13 s on 16 vCPUs (AMD EPYC).", "pydefect, finite-size charge corrections, 18 runs: 2 to 4 s each on 4 vCPUs, summing to 46 s.", "Its runs, timed or not, include those on the perfect crystal, and the semilocal search for the defect's structures."]}}